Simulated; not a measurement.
{"formula": "Li7TcO6", "space_group": "R3", "property": "magnetic ground state among collinear orders", "method": {"name": "r²SCAN", "program": "dft", "known_error": "On oxides and halides that come out as metals without a U in our tests, it told rightly whether a magnet has a net moment or is an antiferromagnet in 25 of 44, and gave moments to 32 of 38 that have no magnetic order. Its competing phases and elements may have used any of our builds. Put on one zero, their energies agreed within 0.13 meV per atom in nine of ten, but about one magnetic run in fifty ended in another state."}, "notes": ["The moments are spins alone, and a site's is that within a sphere whose radius is about 0.4 of its atom's shortest bond. That holds only a third to three quarters of a 4d or 5d ion's spin.", "A label such as O1 counts that element's sites, in the structure's order.", "The polarisation is averaged over about 0.1 eV.", "Without a U, r²SCAN can turn an insulating oxide or halide with moments into a metal.", "r²SCAN can give a metal moments that are too large, or that the real one lacks, and can choose the wrong order."], "caution": "Some of these results are doubtful; see the notes after them.", "structure": {"cell": {"a": 5.504, "c": 14.276}, "sites": [["Li", "3a", 0, 0, 0], ["Li", "9b", 0.0092, 0.6214, 0.4579], ["Li", "9b", 0.013, 0.2861, 0.567], ["Tc", "3a", 0, 0, 0.3467], ["O", "9b", 0.0483, 0.3743, 0.0938], ["O", "9b", 0.0547, 0.7006, 0.932]], "relaxed_in": "r²SCAN", "starting_structure": "a calculated one from the Open Quantum Materials Database"}, "values": {"magnetic_order": "ferromagnetic", "kind_of_order_is_decided_in_this_method": false, "net_moment_μB_per_formula_unit": 2.0, "magnetisation_T": 0.19, "site_moments_μB": {"Tc": 1.08, "O1": [0.09, 0.03], "O2": [0.08, 0.03]}, "spin_polarisation_at_fermi_level_percent": 100, "whole_band_gap_of_the_insulating_spin_eV": 2.58, "list_of_orders": [{"order": "parallel spins", "energy_meV_per_magnetic_atom": 0}, {"order": "spins opposed in 2/3 of the Tc–Tc pairs at 5.49 Å and 1/3 at 5.72 Å", "energy_meV_per_magnetic_atom": 10.9}, {"order": "spins opposed in 1/3 of the Tc–Tc pairs at 5.49 Å and 1/3 at 5.72 Å", "energy_meV_per_magnetic_atom": 11.0}, {"order": "spins opposed in 2/3 of the Tc–Tc pairs at 5.49 Å and 2/3 at 5.72 Å", "energy_meV_per_magnetic_atom": 16.5}]}, "ground_state": {"method": "r²SCAN", "program": "dft", "energy_above_hull_meV_per_atom": 46}, "notes_on_the_results": {"notes": ["By their coarse meshes of k-points, the list's energies can be several meV off.", "The magnetic order is undecided, since the lowest states are too close to rank with confidence. One of them has opposed spins and no net moment, and the values are for another.", "This is the lowest state found from eight collinear starts. The list's distances and energies, per Tc, are from rougher runs with fewer k-points, on the structure to which parallel spins first relaxed. With the two compared states relaxed and with the full k-points, the best other state of short period lies 2.4 meV per Tc higher. An order that turns over less often, as with two layers up and two down, or unevenly, as with one spin in four, lies closer to parallel spins, at +1.0 meV per Tc with the full k-points, but isn't counted as the best other state. The list leaves out further states, from +22 up.", "Parallel spins gain 18.3 meV per Tc on leaving the crystal's symmetry, under which the electrons share a degenerate level's orbitals equally. That comes from filling some of those orbitals rather than others, together with the distortion, and mostly from the filling if the atoms hardly move.", "A distortion to a lower symmetry strains the crystal by up to 1.8% and shifts atoms by up to 0.07 Å, which is averaged out in the structure that is given. Before that averaging, Tc has 6 O at 1.92 to 2.06 Å.", "It is a half-metal, with its gap in the minority spin."]}}